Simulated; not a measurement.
{"step": "CH3CHCH* → CH2CHCH* + H*", "face": "C54-TiSi₂(131)", "about": "Part of a network of reactions for the thermal atomic layer deposition of TiSi2 on itself. The slab was cut from the crystal at rev-vdW-DF2's lattice (a = 4.805, b = 8.267, c = 8.541 Å), and is 7.5 Å thick, with its lowest 50% of atoms held and Si and Ti outermost. In rev-vdW-DF2 its surface energy is 10% above that of the lowest face that was tried, (111), at chemical potentials midway between those of the film's equilibria with its two neighbouring solids. In rev-vdW-DF2's tests of this slab with Cl, CO and an adatom, a finer k-mesh than the energies' moved an energy of adsorption by up to 0.01 eV (0.8%), a wider cell (where the site was the same) by 0.008 eV (0.5%), and more held layers by 0.01 eV (0.7%), where the percentages are of those energies' mean size. By rev-vdW-DF2's static energies this ending would take up more Si even at the film's Si-poor limit, so a lone fragment here binds to a face that would probably be partly covered. The film is taken to be this form of the crystal, though it may grow in another, or be amorphous.", "method": "Plane-wave PAW DFT in our DFT code. rev-vdW-DF2 made the structures and vibrations, from starts that learned potentials proposed, and r²SCAN+rVV10, optB88-vdW and RPBE are single points on those structures. optB88-vdW is close kin to rev-vdW-DF2, so their agreement shows little, and RPBE has no dispersion, so it binds large fragments too weakly. A star marks what is adsorbed. Each fragment is alone in its cell on a clean face, where a film that grows is crowded and rough. Energies are electronic, with no zero-point energy unless they say so. The slab is Ti24Si48, with its lowest 36 atoms held, in a cell of 1.11 nm² by 25 Å, with a dipole correction. Its k-mesh is 2×2 shifted for structures and 3×3 shifted for energies, which are extrapolated from a Gaussian smearing of 0.2 eV. Each energy had a search for lower electronic states. rev-vdW-DF2's also tested for a magnet, and the other methods have spin only where it found one. Wavenumbers are with the slab held still, so by the reduced mass the stretch of a bond to one of its atoms is too low, by up to about half where that atom is much the lighter. Reactants and products are each at their lowest found, and apart, from runs that aren't among those timed here. Atoms count as bonded within 1.22 times the sum of their covalent radii plus 0.1 Å, and hollows of different stacking aren't told apart.", "search": "The learned potential PET-MAD began 18 scans and 40 guesses with the bonds half made, and refined the lowest, which it also tried at 24 other places. Another learned potential climbed from 32 copies of the lowest tops. DFT tried 2 of the lowest paths, and a lower one may exist. Moves between sites and conformers are taken to be faster than the step. One calculator jumped between all these structures, which is the likely cause of any warning on its trajectory's energy.", "known_errors": ["Against 15 barriers of small molecules on Ru, Rh, Ir and NiAl, derived from measurements (three are those of functionals that match molecular beams, one of them RPBE), the mean absolute error was 0.41 eV (46% of the mean size) in rev-vdW-DF2, 0.50 (55%) in r²SCAN+rVV10, 0.35 (39%) in optB88-vdW and 0.16 (18%) in RPBE. On average rev-vdW-DF2 put the 7 from the gas 0.56 eV (77%) too low, the 5 splittings on the surface 0.29 eV (31%) too low and the 3 recombinations 0.28 eV (22%) too high. In rev-vdW-DF2, 29 differences between them of over 0.2 eV (0.87 on average) were 58% off, and 86% had the right sign. So rev-vdW-DF2 missed our pass mark (0.2 eV and 25%, with differences under 50% off and 85% right in sign). RPBE met it. Trends between faces are barely tested. No measured case had a halogen, a precursor or a large ligand, or was on Mo or a silicide.", "A random 162 steps were searched again on PET-MAD alone, about three times as hard and from another seed. In rev-vdW-DF2 its top was over 0.1 eV lower (about 14% of a typical barrier) in 24, and that much higher in 11. Only 10 of the lower ones were converged saddles that lead to the products, and those were at most 0.5 eV lower.", "As a test of the program alone, VASP made r²SCAN+rVV10 single points on the same structures for 1099 steps of smaller fragments without spin. Its barriers differed from our DFT code's by a mean 0.004 eV (0.6% of their mean size), and by at most 0.03."], "outcome": "The top is a saddle that was converged on DFT's forces, with a negative curvature along its mode. DFT relaxations from its two sides gave the structures before and after it. Those could stop at 0.05 eV/Å, so either may be a shelf and no true minimum.", "top_above_the_reactants_eV": {"rev-vdW-DF2": 0.32, "r²SCAN+rVV10": 0.33, "optB88-vdW": 0.34, "RPBE": 0.37, "range": "0.05 eV, 15% of their mean size (0.02 eV without RPBE)"}, "reaction_energy_eV": {"rev-vdW-DF2": 0.1, "r²SCAN+rVV10": 0.14, "optB88-vdW": 0.08, "RPBE": 0.13, "range": "0.06 eV, 53% of their mean size (0.06 eV without RPBE)", "signs": "agree"}, "rates": {"about": "By transition-state theory, at kT/h over the highest in free energy of the top and the two sides, with no tunnelling, diffusion or count of equivalent paths. Where two fragments meet, a constant is per site, and is to be multiplied by both coverages. The adsorbate's atoms vibrate harmonically on a rigid slab, with imaginary modes and those under 50 cm⁻¹ raised to that, which understates the entropy of what is loosely bound.", "°C": [200, 300, 400], "forward": {"rev-vdW-DF2_zero_point_change_to_the_top_eV": -0.11, "rev-vdW-DF2_prefactor_over_the_top_at_300_°C_per_s": "5.3e+12", "log10_rate_constant_per_s": {"rev-vdW-DF2": [10.4, 10.9, 11.2], "r²SCAN+rVV10": [10.3, 10.8, 11.1], "optB88-vdW": [10.2, 10.7, 11.0], "RPBE": [10.0, 10.5, 10.9], "range": [0.4, 0.4, 0.3], "range_without_RPBE": [0.2, 0.2, 0.2]}}, "backward": {"rev-vdW-DF2_zero_point_change_to_the_top_eV": 0.0, "rev-vdW-DF2_prefactor_over_the_top_at_300_°C_per_s": "3.7e+12", "log10_rate_constant_per_s": {"rev-vdW-DF2": [10.2, 10.6, 10.9], "r²SCAN+rVV10": [10.5, 10.9, 11.2], "optB88-vdW": [9.7, 10.2, 10.6], "RPBE": [10.1, 10.5, 10.8], "range": [0.8, 0.7, 0.6], "range_without_RPBE": [0.8, 0.7, 0.6]}}}, "in_rev-vdW-DF2": {"apart": {"CH3CHCH*": "C to 1 Si and 2 Ti; H to 1 Ti (×2); C to 1 Ti (×2)", "CH2CHCH*": "C to 1 Si and 2 Ti; H to 1 Ti; C to 1 Ti (×2)", "H*": "H to 2 Ti"}, "along_the_path": {"before": {"eV_against_the_top_on_the_structures_mesh": -0.33, "parting_C5–H7_Å": 1.16, "bonded": "C to 1 Si and 2 Ti; H to 1 Ti (×2); C to 1 Ti (×2)"}, "top": {"eV_against_the_top_on_the_structures_mesh": 0.0, "parting_C5–H7_Å": 1.67, "bonded": "C to 1 Si and 2 Ti; H to 1 Ti; C to 1 Ti (×2); H to 1 Si and 1 Ti"}, "after": {"eV_against_the_top_on_the_structures_mesh": -0.05, "parting_C5–H7_Å": 2.1, "bonded": "C to 1 Si and 2 Ti; H to 1 Ti; C to 1 Ti (×2); H to 1 Si and 1 Ti"}}, "at_the_top": {"bonds_to_the_slab_Å": {"C1–Si(s)": [1.87], "C1–Ti(s)": [2.28, 2.36], "H2–Ti(s)": [2.04], "C3–Ti(s)": [2.26], "C5–Ti(s)": [2.38], "H7–Ti(s)": [1.83], "H7–Si(s)": [1.85]}, "own_bonds_Å": {"C1–H2": 1.13, "C1–C3": 1.43, "C3–H4": 1.1, "C3–C5": 1.42, "C5–H6": 1.09, "C5–H8": 1.09}, "bader_charge_e": -1.47, "bader_charges_e": {"C1": -1.05, "H2": -0.0, "C3": -0.13, "H4": 0.04, "C5": -0.15, "H6": 0.04, "H7": -0.27, "H8": 0.05}, "work_function_eV": {"clean": 4.38, "with_it": 4.12}, "d_band_centre_of_the_bonded_atoms_when_clean_eV": 1.09, "largest_move_of_a_slab_atom_Å": 0.13, "wavenumbers_cm-1": "721i 142 205 283 352 414 455 569 619 742 818 909 994 1027 1110 1239 1294 1385 1428 1476 2643 3003 3006 3094", "structure_Å": "C1 0.00 0.00 1.17; H2 -0.18 -1.09 1.40; C3 -0.77 0.82 2.06; H4 -1.61 0.31 2.55; C5 -0.66 2.22 2.22; H6 0.32 2.70 2.14; H7 -1.27 3.15 0.98; H8 -1.34 2.68 2.94; Ti(s) -0.35 -1.37 -0.62; Ti(s) -1.30 1.60 0.01; Si(s) 1.37 0.52 0.01; Si(s) -1.89 4.07 -0.50"}}, "run_times": ["a search for a fragment's poses with the learned potential PET-MAD (80 atoms): 458 s on 16 vCPUs (AMD EPYC).", "a search for a step's saddles with the learned potential PET-MAD (80 atoms): 328 s on 16 vCPUs (AMD EPYC).", "rev-vdW-DF2 search for a saddle and its ends in our DFT code, with the learned potential PET-MAD choosing the steps (80 atoms): 382 s on 16 vCPUs (AMD EPYC).", "rev-vdW-DF2 relaxation of a slab in our DFT code (72 atoms): 31 s on 16 vCPUs (AMD EPYC).", "rev-vdW-DF2 single point on a slab in our DFT code, with a search for lower electronic states, 3 runs (72 to 80 atoms): 14 to 344 s each on 16 vCPUs (AMD EPYC, Intel Xeon).", "r²SCAN+rVV10 single point on a slab in our DFT code, with a search for lower electronic states, 2 runs (72 to 80 atoms): 104 to 137 s each on 16 vCPUs (AMD EPYC).", "optB88-vdW single point on a slab in our DFT code, with a search for lower electronic states, 2 runs (72 to 80 atoms): 31 to 119 s each on 16 vCPUs (AMD EPYC, Intel Xeon).", "RPBE single point on a slab in our DFT code, with a search for lower electronic states, 2 runs (72 to 80 atoms): 40 to 58 s each on 16 vCPUs (Intel Xeon).", "searches for saddles and their ends with a learned potential, and not DFT (80 atoms): 23 s on one shared H100.", "rev-vdW-DF2 force constants of an adsorbate by finite differences in our DFT code, 2 runs (80 atoms): 289 to 352 s each on 16 vCPUs (AMD EPYC)."]}